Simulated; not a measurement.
{"property": "formation energy and charge levels of a defect in a 2D semiconductor or insulator", "host": "monolayer SnS₂ (1T)", "formula": "SnS2", "defect": "an adatom of B", "symbol": "B_ad", "series": ["Adatoms on monolayer SnS₂, with what is put in changing", "Monolayers with B as an adatom, with the host changing"], "method": "Plane-wave PAW DFT in our DFT code, on a free-standing monolayer that repeats only in its plane, with no symmetry and no vibrations. r²SCAN+rVV10 made 101 rough relaxations in a cell of 36 sites at one k-point, from different sites, remade bonds, random moves and net spins, and from the lowest neutral shapes among 120 relaxations in a learned potential. The search had no starts from the learned potential PET-MAD. In 3,051 other cases its starts gave a neutral form over 0.1 eV (4% of a typical gap) below the other first starts' in 1.0%, and such a form of another defect in 2.4%. That test covered only neutral states. r²SCAN+rVV10 relaxed the lowest few at each charge in the main cell of 108 sites at Γ, and HSE06, which has no dispersion here, relaxed the lowest few of those, and each charge's shape at the next. r²SCAN+rVV10 also tried HSE06's lowest. rev-vdW-DF2 relaxed only r²SCAN+rVV10's lowest, or failing that HSE06's. Each of these three functionals has its own lattice, which is held. Forces were brought under 0.025 eV/Å. The charges from −2 to +2 were tried. The screened hybrid is a single point on HSE06's structure. It is r²SCAN with a share of exact exchange that follows the sheet's calculated screening, from 13% at short range to 100% at long range. Spin–orbit coupling is only in the values that name it, which are single points with any moment along the normal. Each listed charge's lowest state in the main cell was tested by our DFT code's search for lower electronic states. A charged cell is corrected to a lone defect by our own form of the dielectric-slab correction (after Komsa and others, Phys. Rev. X 4, 031044), with r²SCAN+rVV10's static polarisabilities and the far atoms' potentials. VASP 6.6.1 repeated r²SCAN+rVV10's structures as single points.", "lab_check_and_known_error": "This kind missed its lab check for levels, sites and ionisation energies, and passed it for the type of doping. The levels were measured by tunnelling in Mo and W dichalcogenides on substrates, while these sheets are free, and are themselves uncertain by 0.1 to 0.35 eV. With spin–orbit shifts added, HSE06's one-electron levels missed 21 measured depths by 0.30 eV on average (14% of the gap, against a mark of 10%), mostly by being shallower, and ordered 87% of clearly different pairs rightly. Its charge transition levels missed 12 by 0.29 eV (15%), the screened hybrid's by 0.27 (14%), and both ordered only 55% rightly. HSE06 had the measured type of doping in 24 of 26 cases, and the site, shape or spin in 10 of 14, some of them measured on thicker crystals, and two hosts' ionisation energies missed by 3% on average. Before doubtful measurements were set aside those were 25 of 29, 10 of 15 and, for three hosts, 6%. No formation energy was checked against a measurement. In r²SCAN+rVV10, and mostly in Mo and W dichalcogenides, a cell about twice as large moved formation energies and levels by 0.02 eV on average (under 1% of the mean energy or gap), though a shallow carrier's can move by 0.2. In that functional VASP repeated 49 formation energies to 0.02 eV on average (0.7% of their mean size), and 99 levels to under 0.01 eV (0.3% of the gap). In 59 cases from across this kind, a search with three times the starts found an HSE06 state that was over 0.1 eV lower (4% of a typical gap) at 10 of 195 charges, by up to 0.85 eV, though at none in a Mo or W dichalcogenide.", "definitions": "A defect counts as named while its guests stay near their sites and no other atom leaves its own by most of a bond. Other defects of the same atoms, such as swaps, weren't searched in full. Charge transition levels are thermodynamic, between the lowest shapes and spins found at each charge, and include the weakly screened energy of charging a sheet in vacuum. Of the band gaps, only the screened hybrid's and G₀W₀'s have that energy too, so a level just beyond another method's edge (a negative depth) can be inside a free sheet's gap. The screened hybrid's depths can be a few tenths of an eV too large, as its gap is mostly wider than G₀W₀'s and lacks spin–orbit coupling. A substrate or a dielectric would narrow the gap, and make donors and acceptors shallower. A carrier spreads over the cell if its mean weight on the outer half of the atoms is over 60% of that on all. A charge that is only such a carrier isn't counted, and a method that doesn't hold a charge has no value for its levels. A defect that is positive at mid-gap acts as a donor, and one that is negative as an acceptor, while a neutral one may still be a deep trap. There two charges are given where a level lies within 0.1 eV, and a neutral defect's spread carrier counts as given up. The screening length is 2π times the in-plane polarisability. One-electron levels are Kohn–Sham eigenvalues above that method's valence band, aligned by the far atoms with no charge correction. They're among the ten bands on either side of the last filled one, less those that spread over the cell. Without spin or spin–orbit coupling each holds two electrons. HSE06's solid reservoirs have r²SCAN+rVV10's cells, which are scaled to its own minimum unless they hold layers, chains or molecules. In a limit that is rich in one of the host's elements, the monolayer sets the other's, and no further compound is considered. A method in which the monolayer is unstable against its elements has no such limits. Heights count from the bent sheet, and nearest atoms are in Å from the defect's middle, with z along the normal. Moments are Hirshfeld's. A small v is a vacancy.", "notes": ["In HSE06 and r²SCAN+rVV10 neutral B_ad is metastable, since the same atoms are lower as another defect, which is described at the end. No barrier between them was calculated, and no other neutral value is of that form.", "B_ad(+1) is counted, in r²SCAN+rVV10 and the runs that start from it, with another shape. There: One B lies 0.37 Å beyond the sheet's outer plane of atoms, in line with a site of S on the sheet's far side along the normal, with 3 S at 1.84 Å. Of the host's atoms, these have drawn apart: S–Sn from 2.57 to 3.13 Å (×3).", "B_ad(0) is counted, in r²SCAN+rVV10 and the runs that start from it, with another shape. There: One B lies 1.38 Å from the sheet's middle plane, bridging two atoms, with 2 S at 1.77 and 1.85 Å and 2 Sn at 2.36 and 2.44 Å. Of the host's atoms, these have drawn apart: S–Sn from 2.57 to 3.39 Å, S–Sn from 2.57 to 3.41 Å and S–Sn from 2.57 to 3.70 Å. The sheet bends by 0.3 Å across the cell.", "In r²SCAN+rVV10 the level to the charge -2 lies well inside the conduction band, and isn't listed.", "The charge +3 wasn't tried, and may be stable too."], "host_values": {"lattice_constants_Å": {"HSE06": [3.66], "r²SCAN+rVV10": [3.655], "rev-vdW-DF2": [3.683]}, "bonds_in_HSE06_Å": {"Sn–S": [2.56]}, "band_gap_eV": {"HSE06": 2.52, "screened hybrid": 3.58, "r²SCAN+rVV10": 1.95, "rev-vdW-DF2": 1.48, "r²SCAN+rVV10 with spin–orbit coupling": 1.96, "G₀W₀ from r²SCAN, on HSE06's structure": 3.38}, "valence_band_from_the_vacuum_eV": {"HSE06": -7.44, "screened hybrid": -8.03, "r²SCAN+rVV10": -7.11, "rev-vdW-DF2": -6.95, "r²SCAN+rVV10 with spin–orbit coupling": -7.11}, "static_screening_length_in_r²SCAN+rVV10_Å": 46.2, "carriers_trapped_by_the_perfect_sheet": {"about": "In the same cells and methods, the sheet with no defect was searched for a pair of holes or of electrons that traps itself, from joined atoms and broken bonds, and in HSE06 for a single carrier, from a few distortions. A positive depth means that they are lower trapped than in the band, and a negative one that the state is metastable. No barrier to trapping was calculated, and none of this was checked against a measurement.", "states": [{"carriers": "two holes", "structure_in_HSE06": "Of the host's atoms, these have drawn together: S–S from 3.66 to 2.11 Å. Of the host's atoms, these have drawn apart: S–Sn from 2.56 to 3.73 Å and S–Sn from 2.56 to 3.74 Å. The sheet bends by 0.2 Å across the cell.", "transition": "(+2/0)", "above_the_valence_band_eV": {"HSE06": 0.08, "screened hybrid": 0.51, "r²SCAN+rVV10": -0.37}}]}, "formation_energy_eV_per_formula_unit": {"HSE06": -1.36, "r²SCAN+rVV10": -1.38, "rev-vdW-DF2": -1.11}}, "formation_energy_when_neutral_eV": {"caution": "Some of these results are doubtful; see the notes after them.", "from α-B": {"HSE06": 2.53, "r²SCAN+rVV10": 2.59, "rev-vdW-DF2": 2.08, "r²SCAN+rVV10 in VASP": 2.57}, "notes_on_the_results": {"caution": ["At the charge 0, r²SCAN+rVV10 has another shape or spin than HSE06, and rev-vdW-DF2 starts from that. At the charge 0 the same atoms were 1.3 eV lower as another defect, in HSE06, which isn't counted."]}}, "energy_released_as_the_free_neutral_atom_joins_the_sheet_eV": {"HSE06": 3.68, "r²SCAN+rVV10": 3.71, "rev-vdW-DF2": 4.11}, "charge_with_the_Fermi_level_at_mid_gap": {"HSE06": "+1", "screened hybrid": "+1", "r²SCAN+rVV10": "+1", "rev-vdW-DF2": "+1"}, "charges_stable_within_the_gap": {"HSE06": [2, 1, 0, -1], "screened hybrid": [2, 1, 0, -1]}, "charge_transition_levels": [{"transition": "(+2/+1)", "caution": "Some of these results are doubtful; see the notes after them.", "from_the_vacuum_eV": {"HSE06": -6.36, "screened hybrid": -6.38, "r²SCAN+rVV10": -6.44, "rev-vdW-DF2": -6.68, "r²SCAN+rVV10 with spin–orbit coupling": -6.44, "r²SCAN+rVV10 in VASP": -6.46}, "above_the_valence_band_eV": {"HSE06": 1.08, "screened hybrid": 1.65, "r²SCAN+rVV10": 0.67, "rev-vdW-DF2": 0.26, "r²SCAN+rVV10 with spin–orbit coupling": 0.67}, "below_the_conduction_band_eV": {"HSE06": 1.45, "screened hybrid": 1.94, "r²SCAN+rVV10": 1.28, "rev-vdW-DF2": 1.22, "r²SCAN+rVV10 with spin–orbit coupling": 1.28}, "notes_on_the_results": {"caution": ["At the charge +1, r²SCAN+rVV10 has another shape or spin than HSE06, and rev-vdW-DF2 starts from that. At the charge +2 the same atoms were 0.6 eV lower as another defect, in r²SCAN+rVV10's rough search, which isn't counted. At the charge +1 the same atoms were 1.5 eV lower as another defect, in r²SCAN+rVV10's rough search, which isn't counted."]}}, {"transition": "(+1/0)", "caution": "Some of these results are doubtful; see the notes after them.", "from_the_vacuum_eV": {"HSE06": -5.58, "screened hybrid": -5.76, "r²SCAN+rVV10": -5.58, "rev-vdW-DF2": -5.43, "r²SCAN+rVV10 with spin–orbit coupling": -5.58, "r²SCAN+rVV10 in VASP": -5.58}, "above_the_valence_band_eV": {"HSE06": 1.86, "screened hybrid": 2.27, "r²SCAN+rVV10": 1.54, "rev-vdW-DF2": 1.52, "r²SCAN+rVV10 with spin–orbit coupling": 1.53}, "below_the_conduction_band_eV": {"HSE06": 0.66, "screened hybrid": 1.32, "r²SCAN+rVV10": 0.42, "rev-vdW-DF2": -0.03, "r²SCAN+rVV10 with spin–orbit coupling": 0.42}, "notes_on_the_results": {"caution": ["The defect overlaps its images, so this value depends on the cell's size. In r²SCAN+rVV10 it moves by -0.13 eV from Γ to the zone's boundary. At the charge +1, r²SCAN+rVV10 has another shape or spin than HSE06, and rev-vdW-DF2 starts from that. At the charge 0, r²SCAN+rVV10 has another shape or spin than HSE06, and rev-vdW-DF2 starts from that. At the charge +1 the same atoms were 1.5 eV lower as another defect, in r²SCAN+rVV10's rough search, which isn't counted. At the charge 0 the same atoms were 1.3 eV lower as another defect, in HSE06, which isn't counted."]}}, {"transition": "(0/-1)", "caution": "Some of these results are doubtful; see the notes after them.", "from_the_vacuum_eV": {"HSE06": -5.26, "screened hybrid": -5.27, "r²SCAN+rVV10": -5.23, "rev-vdW-DF2": -5.48, "r²SCAN+rVV10 with spin–orbit coupling": -5.23, "r²SCAN+rVV10 in VASP": -5.23}, "above_the_valence_band_eV": {"HSE06": 2.18, "screened hybrid": 2.75, "r²SCAN+rVV10": 1.88, "rev-vdW-DF2": 1.46, "r²SCAN+rVV10 with spin–orbit coupling": 1.88}, "below_the_conduction_band_eV": {"HSE06": 0.34, "screened hybrid": 0.83, "r²SCAN+rVV10": 0.07, "rev-vdW-DF2": 0.02, "r²SCAN+rVV10 with spin–orbit coupling": 0.08}, "notes_on_the_results": {"caution": ["At the charge 0, r²SCAN+rVV10 has another shape or spin than HSE06, and rev-vdW-DF2 starts from that. At the charge 0 the same atoms were 1.3 eV lower as another defect, in HSE06, which isn't counted. At the charge -1 the same atoms were 0.9 eV lower as another defect, in r²SCAN+rVV10's rough search, which isn't counted."]}}], "agreement_of_the_methods": "HSE06, r²SCAN+rVV10 and rev-vdW-DF2 agree on the sign of the formation energy from the elements, and span 0.51 eV, or 20% of the largest. HSE06, screened hybrid, r²SCAN+rVV10 and rev-vdW-DF2 agree on its charge at mid-gap. From the vacuum, the 4 functionals' (+2/+1) levels span 0.32 eV, or 13% of HSE06's gap. From the vacuum, the 4 functionals' (+1/0) levels span 0.33 eV, or 13% of HSE06's gap. From the vacuum, the 4 functionals' (0/-1) levels span 0.25 eV, or 10% of HSE06's gap.", "states": [{"charge": 2, "method": "HSE06", "net_spin_μB": 1, "structure": "One B lies 0.42 Å beyond the sheet's outer plane of atoms, in line with a site of S on the sheet's far side along the normal, with 3 S at 1.82 Å. Of the host's atoms, these have drawn apart: S–Sn from 2.56 to 3.14 Å and S–Sn from 2.56 to 3.35 Å (×2).", "largest_moments_μB": ["Sn 0.24", "S 0.10", "S 0.10", "S 0.10", "S 0.10"], "Bader_charges_e": ["B +1.73"], "one_electron_levels_in_the_gap_eV": {"HSE06": ["1.69: up, filled, 64% on S, 35% on Sn", "2.24: down, empty, 62% on S, 36% on Sn"], "r²SCAN+rVV10 with spin–orbit coupling": ["1.55: filled", "1.67: empty"]}, "charge_correction_eV": 2.44, "nearest_atoms": ["B 0.00 0.00 1.91", "S -0.01 -1.81 1.73", "S 1.56 0.92 1.73", "S -1.58 0.91 1.75", "Sn 1.86 -1.07 -0.05", "Sn -1.96 -1.08 0.00", "Sn -0.04 2.24 0.00", "S -0.04 0.02 -1.33"], "next_states_found": [{"higher_by_eV": {"HSE06": 0.03}, "net_spin_μB": 1, "structure": "One B lies 0.42 Å beyond the sheet's outer plane of atoms, in line with a site of S on the sheet's far side along the normal, with 3 S at 1.82 Å. Of the host's atoms, these have drawn apart: S–Sn from 2.56 to 3.28 Å, S–Sn from 2.56 to 3.29 Å and S–Sn from 2.56 to 3.30 Å."}, {"higher_by_eV": {"HSE06": 0.96}, "net_spin_μB": 1, "structure": "One B lies 0.25 Å beyond the sheet's outer plane of atoms, bridging two atoms, with 2 S at 1.68 and 1.77 Å and 1 Sn at 2.62 Å. Of the host's atoms, these have drawn apart: S–Sn from 2.56 to 3.28 Å, S–Sn from 2.56 to 3.72 Å and S–Sn from 2.56 to 3.77 Å. The sheet bends by 0.3 Å across the cell."}]}, {"charge": 1, "method": "HSE06", "net_spin_μB": 0, "structure": "One B lies 0.41 Å beyond the sheet's outer plane of atoms, in line with a site of S on the sheet's far side along the normal, with 3 S at 1.82 Å. Of the host's atoms, these have drawn apart: S–Sn from 2.56 to 3.03 Å and S–Sn from 2.56 to 3.28 Å (×2). The sheet bends by 0.2 Å across the cell.", "Bader_charges_e": ["B +1.71"], "one_electron_levels_in_the_gap_eV": {"HSE06": ["1.54: filled, 64% on S, 34% on Sn"], "r²SCAN+rVV10 with spin–orbit coupling": ["1.48 (×2): filled"]}, "charge_correction_eV": 0.65, "nearest_atoms": ["B 0.00 0.00 1.91", "S 1.54 0.94 1.69", "S -0.05 -1.80 1.70", "S -1.58 0.91 1.82", "Sn 1.75 -1.01 -0.14", "Sn -2.09 -1.02 0.05", "Sn -0.16 2.32 0.05", "S -0.17 0.10 -1.32"], "next_states_found": [{"higher_by_eV": {"HSE06": 0.04}, "net_spin_μB": 0, "structure": "One S lies 0.74 Å outwards and 0.71 Å sideways from a site of S, with 1 B at 1.74 Å and 1 Sn at 2.59 Å. From it, that site's other neighbours are 2 Sn at 3.45 and 3.52 Å. One B lies 0.08 Å outwards and 1.02 Å sideways from a site of S, with 2 S at 1.74 and 1.84 Å and 1 Sn at 2.29 Å. Of the host's atoms, these have drawn apart: S–Sn from 2.56 to 3.88 Å. The sheet bends by 0.3 Å across the cell."}, {"higher_by_eV": {"HSE06": 0.14}, "net_spin_μB": 0, "structure": "One B lies 0.35 Å beyond the sheet's outer plane of atoms, in line with a site of S on the sheet's far side along the normal, with 3 S at 1.83 Å. Of the host's atoms, these have drawn apart: S–Sn from 2.56 to 3.15 Å (×2) and S–Sn from 2.56 to 3.16 Å."}]}, {"charge": 0, "method": "HSE06", "net_spin_μB": 1, "structure": "One B lies 0.04 Å beyond the sheet's outer plane of atoms, bridging two atoms, with 2 S at 1.74 and 1.83 Å and 1 Sn at 2.29 Å. Of the host's atoms, these have drawn apart: S–Sn from 2.56 to 3.45 Å, S–Sn from 2.56 to 3.51 Å and S–Sn from 2.56 to 3.59 Å. The sheet bends by 0.2 Å across the cell.", "largest_moments_μB": ["Sn 0.30", "S 0.16", "S 0.15", "S 0.11", "S 0.10"], "Bader_charges_e": ["B +1.09"], "one_electron_levels_in_the_gap_eV": {"HSE06": ["0.57: up, filled, 74% on S, 14% on Sn, 12% on B", "1.45: up, filled, 64% on S, 34% on Sn", "0.58: down, filled, 74% on S, 14% on Sn, 12% on B", "2.37: down, empty, 64% on S, 35% on Sn"], "r²SCAN+rVV10 with spin–orbit coupling": ["0.07 (×3): filled", "0.10: filled", "0.68: filled", "0.77: filled", "1.33: filled", "1.73: empty"]}, "nearest_atoms": ["B 0.00 0.00 1.49", "S 0.38 -1.54 2.21", "S 1.13 1.44 1.56", "Sn -1.88 0.11 0.19", "Sn 1.96 0.10 -0.57", "S -2.03 2.42 1.50", "S -0.03 1.17 -1.65", "Sn -0.08 -3.22 0.31", "Sn -0.18 3.19 -0.07", "S 3.58 -0.93 1.20", "S -1.81 -2.11 -1.14", "S -3.74 -0.99 1.62"], "next_states_found": [{"higher_by_eV": {"HSE06": 0.02}, "net_spin_μB": 1, "structure": "One B lies 1.38 Å from the sheet's middle plane, bridging two atoms, with 2 S at 1.77 and 1.84 Å and 2 Sn at 2.34 and 2.45 Å. Of the host's atoms, these have drawn apart: S–Sn from 2.56 to 3.39 Å, S–Sn from 2.56 to 3.41 Å and S–Sn from 2.56 to 3.79 Å. The sheet bends by 0.3 Å across the cell."}]}, {"charge": -1, "method": "HSE06", "net_spin_μB": 0, "structure": "One S lies 0.15 Å outwards and 1.04 Å sideways from a site of S, with 1 B at 1.82 Å and 2 Sn at 2.62 and 2.79 Å. From it, that site's other neighbours are 1 Sn at 3.31 Å. One B lies 0.04 Å beyond the sheet's outer plane of atoms, bridging two atoms, with 2 S at 1.74 and 1.82 Å and 1 Sn at 2.28 Å. Of the host's atoms, these have drawn apart: S–Sn from 2.56 to 3.46 Å and S–Sn from 2.56 to 3.68 Å. The sheet bends by 0.2 Å across the cell.", "Bader_charges_e": ["S -1.01", "B +1.09"], "one_electron_levels_in_the_gap_eV": {"HSE06": ["0.09: filled, 92% on S, 8% on Sn", "0.61: filled, 74% on S, 14% on Sn, 13% on B", "1.30: filled, 66% on S, 33% on Sn"], "r²SCAN+rVV10 with spin–orbit coupling": ["0.60 (×2): filled", "1.25 (×2): filled"]}, "charge_correction_eV": 0.56, "nearest_atoms": ["S 0.57 0.71 1.58", "B -0.57 -0.71 1.48", "S -0.23 -2.24 2.24", "Sn -2.37 -0.56 0.09", "Sn 3.10 2.51 0.43", "Sn 1.48 -0.55 -0.54", "Sn -0.67 2.55 -0.12", "S -2.53 1.74 1.43", "S -0.52 0.51 -1.66", "Sn -0.59 -3.90 0.31", "S 3.07 -1.62 1.28", "S 1.18 3.63 -1.36", "S -0.62 4.61 1.47", "S -4.25 -1.66 1.56", "S -2.31 -2.81 -1.19", "S 3.09 4.87 1.70", "S 3.34 0.40 -1.68", "S 1.14 -2.83 -1.36", "S 5.24 1.28 1.61"]}], "lowest_neutral_shapes_of_the_search": [{"method": "r²SCAN+rVV10, roughly, in the small cell", "above_the_lowest_eV": 0.0, "net_spin_μB": 1, "structure": "One B lies 1.38 Å from the sheet's middle plane, bridging two atoms, with 2 S at 1.77 and 1.85 Å and 2 Sn at 2.36 and 2.41 Å. Of the host's atoms, these have drawn apart: S–Sn from 2.57 to 3.41 Å, S–Sn from 2.57 to 3.42 Å and S–Sn from 2.57 to 3.78 Å. The sheet bends by 0.2 Å across the cell."}, {"method": "r²SCAN+rVV10, roughly, in the small cell", "above_the_lowest_eV": 0.09, "net_spin_μB": 1, "structure": "One B lies 0.05 Å beyond the sheet's outer plane of atoms, bridging two atoms, with 2 S at 1.74 and 1.84 Å and 1 Sn at 2.29 Å. Of the host's atoms, these have drawn apart: S–Sn from 2.57 to 3.44 Å, S–Sn from 2.57 to 3.47 Å and S–Sn from 2.57 to 3.63 Å. The sheet bends by 0.2 Å across the cell."}, {"method": "r²SCAN+rVV10, roughly, in the small cell", "above_the_lowest_eV": 0.32, "net_spin_μB": 1, "structure": "One B lies 0.47 Å beyond the sheet's outer plane of atoms, in line with a site of S on the sheet's far side along the normal, with 3 S at 1.81 (×2) and 1.85 Å. Of the host's atoms, these have drawn apart: S–Sn from 2.57 to 3.05 Å, S–Sn from 2.57 to 3.14 Å and S–Sn from 2.57 to 3.38 Å."}, {"method": "r²SCAN+rVV10, roughly, in the small cell", "above_the_lowest_eV": 2.02, "net_spin_μB": 1, "structure": "One B lies 1.49 Å beyond the sheet's outer plane of atoms, leaning from its nearest atom, with 1 S at 1.82 Å."}], "the_same_neutral_atoms_as_another_defect": {"lower_by_eV": {"HSE06": 1.28, "r²SCAN+rVV10": 1.45}, "method": "HSE06", "net_spin_μB": 1, "structure": "One Sn lies 1.20 Å along the normal from a site of Sn, with 1 B at 2.19 Å and 3 S at 2.43 Å. From it, that site's other neighbours are 3 S at 3.26 and 3.28 (×2) Å. One B lies 0.99 Å along the normal from a site of Sn, with 3 S at 1.92 (×2) and 1.94 Å and 1 Sn at 2.19 Å. Around a taken site of Sn, S–S has closed from 3.66 to 3.21 Å. The sheet bends by 0.2 Å across the cell."}, "run_times": ["r²SCAN+rVV10 single point in our DFT code (36 atoms): 12 s on 4 vCPUs (AMD EPYC).", "r²SCAN+rVV10 rough relaxations of the search, up to eight in turn, in our DFT code, 20 runs (37 atoms): 54 to 3,382 s each on 4 vCPUs (AMD EPYC 9755).", "relaxations with a learned potential, and not DFT (37 atoms): 13 s on one shared H100.", "r²SCAN+rVV10 single point in our DFT code, 6 runs (108 to 109 atoms): 27 to 164 s each on 16 vCPUs (AMD EPYC, AMD EPYC 9755, Intel Xeon Platinum 8488C).", "r²SCAN+rVV10 relaxation in our DFT code, 15 runs (109 atoms): 196 to 592 s each on 16 vCPUs (AMD EPYC 9755, Intel Xeon 6975P-C, Intel Xeon Platinum 8488C).", "HSE06 single point in our DFT code (108 atoms): 14 s on one H100.", "HSE06 relaxation in our DFT code, 17 runs (109 atoms): 12 to 45 s each on one H100.", "r²SCAN+rVV10 search for a lower electronic state in our DFT code, 6 runs (109 atoms): 200 to 300 s each on 16 vCPUs (AMD EPYC 9755, Intel Xeon 6975P-C).", "HSE06 search for a lower electronic state in our DFT code, 7 runs (109 atoms): 26 to 36 s each on one H100.", "screened hybrid single point in our DFT code (108 atoms): 26 s on one H200.", "screened hybrid single point with a search for a lower electronic state in our DFT code, 4 runs (109 atoms): 41 to 79 s each on one H100.", "rev-vdW-DF2 single point in our DFT code (108 atoms): 23 s on 16 vCPUs (AMD EPYC).", "rev-vdW-DF2 relaxation with a search for a lower electronic state in our DFT code, 4 runs (109 atoms): 142 to 379 s each on 16 vCPUs (AMD EPYC 9755).", "r²SCAN+rVV10 spin–orbit single point in our DFT code (108 atoms): 13 s on one H200.", "r²SCAN+rVV10 spin–orbit single point with a search for a lower electronic state in our DFT code, 4 runs (109 atoms): 12 to 32 s each on one H100."]}